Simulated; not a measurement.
{"formula": "NaNdTe2", "space_group": "R-3m", "property": "relaxed structure and formation energy", "method": {"name": "r²SCAN+rVV10", "program": "our DFT code"}, "notes": ["A learned potential took the relaxation's first steps, and DFT finished it. No distortion of lower symmetry was looked for, except any that an order of spins or orbitals brings, so the crystal may be unstable against one.", "The values with spin–orbit coupling rest on a further run, with no atom moved. All the others leave it out. In our tests on six compounds, our DFT code and VASP differed by 0.01 eV per atom on average in the coupling's effect on the formation energy.", "The hull is built from a list of measured and predicted phases of these elements, in the same method. Most of those were relaxed by a learned potential and then loosely by DFT, which in a few left the potential's cell as it was.", "The formation energy is relative to bcc Na, double hcp Nd and trigonal Te.", "Nd is calculated as trivalent, with its 4f electrons held in the core, so their moment and levels are left out. Its PAW file is pslibrary's, regenerated with an added f projector that was set by agreement with VASP.", "Holding 4f in the core leaves false steps in formation energy from one lanthanide to the next. The energy above the hull mostly cancels these steps. A frozen 4f shell overstates the lanthanides' contraction. In our r²SCAN tests against measured cells, insulators' volumes were typically 2% too large with Pr or Nd and 1 to 2% too small with Dy to Tm, against 0.5% too large with Y, La or Lu.", "The gap in r²SCAN+rVV10 is typically 20 to 30% too narrow, by our tests.", "With spin–orbit coupling a gap in r²SCAN+rVV10 is usually too narrow, so it needn't be nearer the real one than the gap without.", "Its values with spin–orbit coupling are our DFT code's without it, plus the changes that VASP finds in r²SCAN, since our DFT code can't add it with our PAW files that hold 4f electrons in the core."], "caution": "Some of these results are doubtful; see the notes after them.", "values": {"formation_energy_eV_per_atom": -1.579, "energy_above_hull_meV_per_atom": 0, "band_gap_eV": 1.37, "gap_is_direct": false, "least_direct_gap_eV": 2.32, "density_g_per_cm3": 5.34, "volume_Å3_per_atom": 32.85, "magnetic_order_without_4f_moments": "none", "formation_energy_with_spin_orbit_eV_per_atom": -1.565, "band_gap_with_spin_orbit_eV": 1.08, "least_direct_gap_with_spin_orbit_eV": 2.07, "dimensions_of_bonding": 3, "is_polar": false, "nearest_neighbours_Å": {"Nd–Te": 3.17, "Na–Te": 3.23}, "neighbours": {"Na": "6 Te at 3.23 Å [NaTe₆ octahedron]", "Nd": "6 Te at 3.17 Å [NdTe₆ octahedron]", "Te": "3 Nd at 3.17 Å and 3 Na at 3.23 Å"}, "lowest_mixture_of_other_formulas": [{"formula": "Nd2Te3", "space_group": "Pnma", "share_of_atoms": 0.625, "formation_energy_eV_per_atom": -1.743, "structure_is_from": "the Materials Project"}, {"formula": "Na2Te", "space_group": "Fm-3m", "share_of_atoms": 0.375, "formation_energy_eV_per_atom": -1.104, "structure_is_from": "the Materials Project"}], "energy_above_that_mixture_meV_per_atom": -76}, "structure": {"cell": {"a": 4.516, "c": 22.313}, "sites": [["Na", "3a", 0, 0, 0], ["Nd", "3b", 0, 0, 0.5], ["Te", "6c", 0, 0, 0.2477]], "relaxed_in": "r²SCAN+rVV10", "before_relaxation": {"source": "a calculated one from the Open Quantum Materials Database", "space_group": "R-3m", "cell": {"a": 4.538, "c": 22.643}, "sites": [["Na", "3a", 0, 0, 0], ["Nd", "3b", 0, 0, 0.5], ["Te", "6c", 0, 0, 0.2464]]}}, "notes_on_the_results": {"notes": ["Through its 6 Te, Na shares edges with 6 Na and 6 Nd, and corners with 6 Nd. Through its 6 Te, Nd shares edges with 6 Na and 6 Nd, and corners with 6 Na.", "Another structure of this formula, one built by analogy with a form of NaPrTe₂, in space group Fd-3m, lies 1 meV per atom above the crystal, which counts as a tie, and has nearly the same volume.", "The relaxed crystal is itself among the listed phases, one built by analogy with a form of NaSmTe₂.", "No moments survive from a start with parallel spins.", "The band gap is indirect, from Γ to the zone-boundary point k = (0, 0.5, 1). The least direct gap lies at the zone-boundary point k = (0, 0.5, 1). Here k is in the reciprocal axes of the conventional cell.", "In VASP's r²SCAN, the gap with spin–orbit coupling is 1.11 eV, against 1.41 eV without it. Its band edges weren't searched for again with spin–orbit coupling, so its gap with that may be too wide."], "on_the_method": {"known_error": "On compounds with a large volume per atom in our tests, it missed measured formation enthalpies by 0.06 eV per atom and volumes by 1.7% on average. Its competing phases and elements may have used any of our builds. Put on one zero, their energies agreed within 0.13 meV per atom in nine of ten, but about one magnetic run in fifty ended in another state."}}, "run_times": {"relaxation_and_ground_state": ["The learned potential PET-OMat, first guess at the structure, which DFT may not use (4 atoms): 8 s on 4 vCPUs (AMD EPYC).", "Our DFT code, r²SCAN+rVV10 single point, 2 runs (4 atoms): 8 s (64 k-points, spin-polarised) and 9 s (256 k-points) on 4 vCPUs (Intel Xeon).", "Our DFT code, r²SCAN+rVV10 relaxation (4 atoms, 64 k-points, 6 steps): 10 s on 4 vCPUs (Intel Xeon).", "Our DFT code, r²SCAN+rVV10 single point with band energies, 2 runs (4 atoms, 64 k-points): 6 s (bands at 9 k-points) and 11 s (bands at 68 k-points) on 4 vCPUs (Intel Xeon)."]}}